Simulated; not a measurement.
{"formula": "CrIrAl5", "space_group": "P4/mmm", "property": "orbital make-up of the electronic states", "method": {"name": "r²SCAN, with Löwdin's projections of the states", "program": "our DFT code", "known_error": "In our tests on 61 crystals, our DFT code and VASP agreed within 0.05 eV on a centre and 1 point on a share nine times in ten, but another choice of orbitals often changes a share by 10 to 60% of itself, and typically moves a centre by 0.1 eV, or by 0.3 for an early metal's d and 0.7 for a metal's p."}, "notes": ["Our DFT code projects the states on free atoms' orbitals, made orthogonal by Löwdin's method, and our own script averages over energy, so counts and shares are approximate.", "A shell's centre is the mean energy of the middle 80% of its filled states, over all its element's atoms, and its marks are the means around their 10% and 90% points. Its count includes its share of the bonds, so a formally empty shell has one too.", "Energies are from the Fermi level, and states are counted down to −12 eV, or −17 for Cr 3d and Al 3p. A shell may have gaps between its marks, so its centre is a mean and needn't be a level. Weight in a distant band can pull a mark far out, and the centre too.", "Densities of states are of both spins, and are converged to about 5%, except beside narrow peaks and in dips. Those at the Fermi level are averaged over about 0.1 eV, so beside a steep edge they take in its tail.", "The rest of the states lies in shells that aren't named, such as most elements' outer s, or in no orbital, as between the atoms. Most metals' empty p shells aren't projected on, so their neighbours' counts and shares take in part of that weight.", "These states are calculated without spin–orbit coupling, which would split Ir 5d.", "The remaining notes are on the crystal's structure and ground state.", "r²SCAN puts the magnetic metals Cr, Fe and Co too low in energy beside many of their compounds, so one that has been made can seem unstable, most of all where that element is among its competing phases.", "r²SCAN can give a metal moments that are too large, or that the real one lacks, and can choose the wrong order."], "caution": "The crystal's structure or ground state is in some doubt; see the notes after the results.", "structure": {"cell": {"a": 4.192, "c": 6.339}, "sites": [["Cr", "1a", 0, 0, 0], ["Ir", "1b", 0, 0, 0.5], ["Al", "1c", 0.5, 0.5, 0], ["Al", "4i", 0, 0.5, 0.2846]], "relaxed_in": "r²SCAN", "starting_structure": "a calculated one from the Alexandria database"}, "values": {"filled_shells": {"Cr 3d": {"electrons_per_atom": 5.2, "centre_eV": -2.2, "lower_mark_eV": -4.6, "upper_mark_eV": -0.6}, "Ir 5d": {"electrons_per_atom": 8.3, "centre_eV": -3.83, "lower_mark_eV": -5.7, "upper_mark_eV": -1.7}, "Al 3p": {"electrons_per_atom": 2.2, "centre_eV": -4.16, "lower_mark_eV": -8.2, "upper_mark_eV": -1.0}}, "states_at_the_fermi_level_per_eV_per_atom": 0.36, "mean_states_per_eV_per_atom_in_ranges_from_the_fermi_level": {"−1.5 to 0 eV": 0.4, "−0.3 to 0 eV": 0.34, "0 to 0.3 eV": 0.33, "0 to 1.5 eV": 0.36}, "shares_at_the_fermi_level_percent": {"Al 3p": 39, "Cr 3d": 31, "Ir 5d": 16, "the rest": 14}, "states_at_the_fermi_level_per_eV_per_atom_of_its_element": {"Cr 3d": 0.8, "Ir 5d": 0.41, "Al 3p": 0.2}}, "ground_state": {"method": "r²SCAN", "program": "our DFT code", "energy_above_hull_meV_per_atom": 81, "magnetic_order": "ferromagnetic", "kind_of_order_is_decided_in_this_method": false}, "notes_on_the_results": {"notes": ["Within 1.5 eV of the Fermi level the density of states, per eV and atom and averaged over about 0.1 eV, is highest (0.57) at the lower end of that range. Within 1.5 eV of the Fermi level it is lowest (0.30) at +0.25 eV.", "The remaining notes are on the crystal's structure and ground state.", "The magnetic order is undecided, since the lowest states are too close to rank with confidence."]}, "run_times": {"this_property": ["Our DFT code, r²SCAN single point with density of states (7 atoms, 486 k-points, 2,816-point k-mesh for the density of states, spin-polarised): 19 s on 16 vCPUs (Intel Xeon)."]}}